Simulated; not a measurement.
{"formula": "Ti2ZnC", "space_group": "R-3m", "property": "Bader charges", "method": {"name": "r²SCAN, with Bader's analysis of the density", "program": "our DFT code", "known_error": "In our tests on over 100 crystals, our DFT code's and VASP's mean charges of an element differed by 0.01 e in the median, and by about 0.3 e at most, in perchlorates, where our DFT code's match a calculation with all the electrons."}, "notes": ["A Bader charge is not an oxidation state: in a salt it's usually smaller, and in an alloy it also counts how the atoms share the space.", "Our own script averages the atoms' charges, and gives any maximum of the density on a bond between two like atoms of a non-metal or metalloid to those atoms.", "Electrons between the atoms, as in an electride, count as an atom's unless the density has a maximum there."], "caution": "The crystal's structure or ground state is in some doubt; see the notes after the results.", "structure": {"cell": {"a": 3.045, "c": 20.241}, "sites": [["Ti", "6c", 0, 0, 0.2237], ["Zn", "3a", 0, 0, 0], ["C", "3b", 0, 0, 0.5]], "relaxed_in": "r²SCAN", "starting_structure": "a calculated one from the Alexandria database"}, "values": {"mean_charges_e": {"Ti": 1.47, "Zn": -0.88, "C": -2.06}, "mean_basin_volumes_Å3": {"Ti": 10.0, "Zn": 21.2, "C": 12.9}}, "ground_state": {"method": "r²SCAN", "program": "our DFT code", "energy_above_hull_meV_per_atom": 35, "magnetic_order": "none"}, "notes_on_the_results": {"notes": ["The remaining notes are on the crystal's structure and ground state.", "Learned potentials relaxed some other structures of this formula and put them higher, and DFT didn't calculate them, so one may still be lower."]}, "run_times": {"this_property": ["Our DFT code, r²SCAN single point with Bader charges (4 atoms, 4,624 k-points): 20 s on 4 vCPUs (Intel Xeon)."]}}